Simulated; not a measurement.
{"formula": "SrCo(AsO4)(OH)", "space_group": "P2_12_12_1", "property": "altermagnetism and spin splitting", "method": {"name": "r²SCAN+U (U = 2.3 eV on Co)", "program": "dft", "known_error": "Its classing of a given order agreed with a second analysis for all 137 antiferromagnets in our tests, and r²SCAN overstated the largest splitting by 40% in the one metal that we set against photoemission (Yang et al., arXiv:2405.12575)."}, "notes": ["These values belong to the calculated collinear order, which may well not be the real one, and another order would have others.", "The remaining notes are on the crystal's structure and ground state.", "In our tests on oxides, the gap in r²SCAN with a U missed measured ones by 0.5 eV on average, and was about as often too wide as too narrow.", "r²SCAN+U can choose the wrong magnetic order, or give one to a crystal that really has none."], "caution": "Some of these results are doubtful; see the notes after them.", "values": {"is_altermagnet": true, "largest_spin_moment_within_a_sphere_μB": 2.55, "wave_type": "d", "mean_splitting_in_the_top_1_eV_of_filled_states_eV": 0.007, "mean_splitting_in_the_bottom_1_eV_of_empty_states_eV": 0.025, "largest_splitting_in_those_filled_states_eV": 0.059, "is_clearly_below_other_sorts_of_order": false, "best_other_order_less_best_altermagnet_meV_per_magnetic_atom": 0.1}, "structure": {"cell": {"a": 6.054, "b": 7.617, "c": 9.223}, "sites": [["Sr", "4a", 0.0264, 0.1358, 0.1675], ["Co", "4a", 0.2434, 0.2582, 0.5062], ["H", "4a", 0.0102, 0.9946, 0.4889], ["As", "4a", 0.0131, 0.6168, 0.6867], ["O", "4a", 0.0033, 0.104, 0.4344], ["O", "4a", 0.0088, 0.9408, 0.9284], ["O", "4a", 0.0673, 0.7876, 0.5751], ["O", "4a", 0.2293, 0.1414, 0.7224], ["O", "4a", 0.2377, 0.6053, 0.797]], "relaxed_in": "r²SCAN+U (U = 2.3 eV on Co)", "starting_structure": "a calculated one from the Materials Project"}, "ground_state": {"method": "r²SCAN+U", "program": "dft", "energy_above_hull_meV_per_atom": 0, "magnetic_order": "antiferromagnetic"}, "notes_on_the_results": {"notes": ["In the calculated order, spins are opposed in all of the Co–Co pairs at 3.03 Å. The real crystal's pattern can be another.", "It is an altermagnet, of d-wave type. No translation or inversion takes one spin's atoms to the other's, but a twofold screw rotation does. So the two spins' bands are split, with a sign that changes across two surfaces through Γ. Of the orders that were searched, the best that isn't an altermagnet lies within 0.5 meV per Co of it, which is too close to rank. That compares the best order of each sort on the structure and k-points of the search's rougher runs, and so leaves out what each gains by relaxing. An order that alternates from cell to cell is no altermagnet. For each of the 7 distinct ways to double the cell, the one that is most like this order was also run, with no atom moved from this order's own relaxed structure. The lowest of those, which alternates across the (100) planes, lies 1.8 meV per Co higher. The energy that is given for the best other order counts the lowest of the doubled cells too.", "The splittings leave out spin–orbit coupling, and are between each band and the same band of the other spin at its k-point. A mean splitting is over a mesh of 251 k-points that is skewed to keep off the planes where symmetry allows no splitting. The largest splitting found in the top 1 eV of the filled states is 0.059 eV, between −0.23 and −0.18 eV from the valence top, at a point near k = (0.33, 0.21, 0.06). Bands are paired in order of energy, which understates a splitting where they cross. Here k is in the reciprocal axes of the conventional cell."]}, "run_times": {"this_property": ["r²SCAN+U single point with band energies (36 atoms, 96 k-points, bands at 125 k-points, spin-polarised): 2.9 min on 16 vCPUs (AMD EPYC).", "r²SCAN+U single point, 8 runs (spin-polarised): from 47 s to 82 s (both of those: 72 atoms, 32 k-points) on 16 vCPUs (AMD EPYC), summing to 8.5 min.", "Together these used 3.0 vCPU-hours."]}}